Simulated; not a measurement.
{"formula": "LaMg4", "space_group": "Immm", "property": "plasma frequency and Fermi velocity", "method": {"name": "r²SCAN", "program": "The DFT code and BoltzTraP2 26.3.1", "known_error": "In our tests on 28 metals, its plasma frequencies missed the measured ones by 13% in the median and were mostly too high, most of all in the magnets Fe and FeSn, at 1.7 and 2.6 times the measured."}, "notes": ["BoltzTraP2 interpolated the bands from 1855 irreducible k-points. The sums over the Fermi surface are at 300 K, without spin–orbit coupling. The plasma frequency is Drude's, unscreened. All electrons are taken to have one mean free path λ, which isn't calculated. Correlations that make electrons heavier are left out."], "values": {"plasma_frequency_eV": 4.2, "rms_fermi_velocity_1e5_m_per_s": 5.32, "resistivity_times_mean_free_path_1e-16_ohm_m2": 15.6, "lowest_plasma_frequency_eV": 3.42, "highest_plasma_frequency_eV": 5.42, "resistivity_times_mean_free_path_along_best_axis_1e-16_ohm_m2": 9.82, "resistivity_times_mean_free_path_along_worst_axis_1e-16_ohm_m2": 22.3}, "structure": {"cell": {"a": 3.462, "b": 5.233, "c": 14.559}, "sites": [["La", "2a", 0, 0, 0], ["Mg", "4i", 0, 0, 0.3962], ["Mg", "4j", 0.5, 0, 0.2182]], "relaxed_in": "r²SCAN", "starting_structure": "a calculated one from the Alexandria database"}, "ground_state": {"method": "r²SCAN", "program": "dft", "energy_above_hull_meV_per_atom": 69, "magnetic_order": "none"}, "notes_on_the_results": {"notes": ["The plasma frequency is 5.42 eV along a, 3.44 along c and 3.42 along b, with a root mean square of 4.20. On their own k-mesh, these sums have 0.63 states per eV and atom at the Fermi level.", "The resistivity times λ is 9.82 × 10⁻¹⁶ Ω m² along a, 22.0 along c and 22.3 along b, with a harmonic mean of 15.6."]}, "run_times": {"this_property": ["r²SCAN single point with band energies, 2 runs (5 atoms, 384 k-points): 11 s (bands at 103 k-points) and 17 s (bands at 268 k-points) on 4 vCPUs (AMD EPYC).", "r²SCAN single point with band energies, 5 runs (5 atoms, 384 k-points): from 7 s (bands at 320 k-points) to 12 s (bands at 1,855 k-points) on 16 vCPUs (AMD EPYC), summing to 41 s.", "BoltzTraP2, band interpolation and Boltzmann transport, 4 runs (5 atoms, 5 bands): from 3 s (103 irreducible k-points) to 22 s (1,855 irreducible k-points) on 4 vCPUs (AMD EPYC), summing to 37 s.", "Together these used 15 vCPU-minutes."]}}